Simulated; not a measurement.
{"material": "amorphous Al₆₄Si₃₆ oxynitride with 47% N", "family": "silicate glasses and oxynitrides", "design": {"base": "Al", "second": "Si", "second_percent": 36, "third": null, "third_percent": 0, "fourth": null, "fourth_percent": 0, "nitrogen": 47}, "nominal_atomic_percent": {"Al": 27.11, "N": 27.09, "O": 30.55, "Si": 15.25}, "method": "One cell of this glass, which learned potentials quenched from the melt and DFT then relaxed. One cell's values scatter about the glass's. Springs kept the hot anions from pairing. So fast a quench leaves more disorder than a real glass has, and the composition may really crystallise or unmix. VASP then calculated the cells in r²SCAN+rVV10 at one k-point, without spin. A cell counts as relaxed if no force is over 0.15 eV/Å. A learned potential proposes how the ions follow a strain or a field, and directions in which it slides are pinned. That can leave one cell's modulus a fifth too high. The moduli are Voigt's averages, an upper bound. Neighbours are counted within 1.32 times the cation's usual distance to its three nearest anions, and their means are over the cations. The mean bond length averages each kind of bond's median. The formation energy is from the elements' crystals and molecules, whose runs had their own cutoff and k-meshes, with no correction. The electrons' responses are plain r²SCAN's. The spectrum is of independent electrons on a finer mesh, with the empty bands raised by HSE06's shift. Tauc's line is fitted where α is 30,000 to 200,000 per cm, and no gap is given where it ends well below the cells' lowest transitions. The index is at 633 nm, from ε∞ in a finite field, with that spectrum's dispersion.", "check_against_measurements": {"summary": "Against measurements on dense films and bulk glasses of oxides and oxynitrides, this method's mean error, and its root-mean-square error in a change, were: density 1% low and 5% (45 cases); Young's modulus 18% low and 21% (29 cases); index 1% high and 3% (34 cases); dielectric constant κ 3% low and 37% (76 cases); Tauc gap 13% low and 23% (31 cases, and 1 with no value). Over amorphous materials of all sorts, they were 1% high and 2% for 50 bond lengths, and 1% high and 13% for 53 coordination numbers. No formation energy or thermal conductivity was compared.", "properties": {"density": {"bar": "met", "least_change_taken_as_resolved": "12%"}, "Young's modulus": {"bar": "missed, with an error in a change of 21% (23% among films), against a bar of 11% and 64% for predicting no change", "least_change_taken_as_resolved": "26%"}, "refractive index": {"bar": "missed, with an error in a change of 4.1% among films, against a bar of 3.5% and 19% for predicting no change", "least_change_taken_as_resolved": "7%"}, "dielectric constant κ": {"bar": "missed, with an error in a change of 37% (45% among films), against a bar of 15% and 90% for predicting no change", "least_change_taken_as_resolved": "45%"}, "Tauc gap": {"bar": "missed, with an error in a change of 23%, against a bar of 9% and 39% for predicting no change", "least_change_taken_as_resolved": "26%"}, "mean bond length": {"bar": "missed, with an error in a change of 2.7% among films, against a bar of 2% and 22% for predicting no change", "least_change_taken_as_resolved": "4%"}, "mean coordination number": {"bar": "missed, with an error in a change of 13% (15% among films), against a bar of 10% and 69% for predicting no change", "least_change_taken_as_resolved": "17%"}}}, "atoms_in_the_cell": {"Al": 27, "N": 27, "O": 30, "Si": 15}, "density_g_per_cm3": 3.116, "youngs_modulus_gpa": 181.703, "mean_coordination": 4.429, "mean_bond_length_angstrom": 1.817, "formation_energy_ev_per_atom": -2.18, "bulk_modulus_gpa": 146.599, "shear_modulus_gpa": 70.241, "failures": [], "structure_from_the_learned_potential": {"cubic_cell_side_angstrom": 10.237, "positions_angstrom": {"Al": [[0.198, 9.811, 2.855], [6.978, 7.448, 5.87], [1.786, 9.606, 6.606], [3.082, 0.064, 3.876], [0.358, 4.385, 4.767], [7.391, 3.82, 4.911], [9.695, 2.548, 0.169], [4.864, 1.316, 10.019], [8.651, 6.796, 9.912], [8.63, 0.661, 5.296], [2.414, 5.917, 6.737], [5.855, 1.118, 3.976], [9.084, 2.742, 7.294], [8.359, 5.5, 7.186], [2.192, 2.554, 0.328], [0.488, 0.63, 8.699], [10.166, 6.649, 2.448], [5.782, 2.153, 6.823], [2.463, 10.118, 0.746], [6.457, 8.831, 8.827], [3.445, 1.121, 7.975], [3.669, 3.376, 4.926], [1.366, 4.654, 1.834], [6.828, 9.769, 1.325], [3.705, 8.502, 8.832], [8.27, 8.271, 3.363], [5.839, 5.693, 9.285]], "N": [[5.766, 10.078, 2.729], [6.691, 7.903, 4.138], [4.021, 1.771, 3.866], [4.971, 4.671, 8.048], [1.609, 1.233, 7.421], [7.175, 4.555, 3.154], [4.171, 9.01, 4.667], [6.813, 5.631, 6.132], [2.058, 9.423, 2.482], [4.33, 7.749, 2.154], [8.927, 7.305, 6.651], [5.661, 5.499, 0.902], [3.551, 9.622, 7.19], [8.211, 8.43, 9.147], [0.793, 3.83, 0.114], [1.783, 3.301, 5.116], [0.207, 6.422, 9.299], [5.204, 7.547, 9.536], [2.105, 4.635, 8.001], [7.656, 1.844, 4.082], [1.702, 6.423, 2.105], [8.53, 2.978, 1.443], [0.515, 9.062, 8.242], [2.303, 8.277, 0.09], [3.49, 2.601, 9.366], [10.146, 4.663, 3.003], [6.042, 8.534, 7.01]], "O": [[9.011, 4.347, 5.622], [9.605, 4.304, 8.016], [8.831, 5.916, 1.29], [9.434, 6.993, 4.091], [7.444, 2.714, 6.803], [5.553, 3.54, 5.488], [1.06, 8.379, 5.591], [6.922, 7.964, 1.364], [2.486, 7.287, 7.944], [1.096, 1.052, 0.147], [5.331, 1.352, 8.266], [3.532, 1.302, 1.288], [9.862, 1.867, 5.904], [8.634, 10.03, 6.851], [9.629, 8.348, 2.085], [5.399, 2.843, 1.497], [9.383, 1.803, 8.829], [3.833, 5.368, 5.766], [7.592, 5.734, 8.881], [3.565, 0.009, 9.55], [0.951, 5.902, 5.671], [3.8, 2.676, 6.793], [2.517, 3.328, 1.918], [4.417, 4.172, 3.196], [8.29, 0.374, 1.644], [10.205, 1.344, 2.849], [1.777, 0.49, 5.041], [5.702, 0.699, 5.744], [6.113, 10.204, 10.062], [9.165, 9.619, 4.192]], "Si": [[5.764, 4.404, 2.202], [4.888, 9.429, 6.159], [10.206, 7.244, 5.503], [5.323, 4.992, 6.418], [8.611, 4.502, 2.221], [0.7, 4.813, 8.936], [3.964, 2.596, 2.377], [8.602, 1.671, 2.581], [5.472, 7.204, 1.012], [2.611, 7.797, 1.803], [1.265, 7.707, 9.079], [3.531, 3.737, 8.158], [5.284, 8.6, 3.441], [1.306, 1.872, 5.843], [9.059, 8.72, 7.732]]}}, "structure_relaxed_by_dft": {"cubic_cell_side_angstrom": 10.229, "positions_angstrom": {"Al": [[0.165, 9.814, 2.81], [6.975, 7.437, 5.864], [1.78, 9.603, 6.601], [3.066, 0.056, 3.878], [0.347, 4.387, 4.768], [7.374, 3.853, 4.918], [9.698, 2.5, 0.197], [4.862, 1.318, 10.023], [8.643, 6.794, 9.902], [8.637, 0.665, 5.279], [2.404, 5.911, 6.73], [5.86, 1.117, 3.978], [9.063, 2.72, 7.318], [8.36, 5.478, 7.17], [2.194, 2.54, 0.341], [0.474, 0.619, 8.693], [10.156, 6.632, 2.441], [5.772, 2.154, 6.819], [2.46, 10.101, 0.751], [6.46, 8.831, 8.819], [3.445, 1.119, 7.981], [3.666, 3.378, 4.925], [1.358, 4.634, 1.837], [6.858, 9.773, 1.315], [3.701, 8.499, 8.826], [8.252, 8.254, 3.336], [5.839, 5.693, 9.269]], "N": [[5.809, 10.065, 2.735], [6.686, 7.866, 4.13], [4.023, 1.758, 3.87], [4.971, 4.66, 8.042], [1.601, 1.235, 7.425], [7.157, 4.561, 3.153], [4.173, 9.01, 4.659], [6.804, 5.62, 6.118], [2.043, 9.409, 2.484], [4.333, 7.764, 2.144], [8.912, 7.299, 6.637], [5.652, 5.498, 0.894], [3.544, 9.612, 7.188], [8.215, 8.433, 9.138], [0.792, 3.811, 0.128], [1.783, 3.309, 5.113], [0.204, 6.413, 9.284], [5.201, 7.543, 9.525], [2.103, 4.635, 8.008], [7.653, 1.859, 4.083], [1.71, 6.401, 2.105], [8.501, 2.98, 1.435], [0.521, 9.046, 8.225], [2.304, 8.264, 0.091], [3.489, 2.594, 9.366], [10.128, 4.66, 2.998], [6.048, 8.529, 7.003]], "O": [[8.994, 4.377, 5.612], [9.603, 4.286, 8.007], [8.817, 5.907, 1.279], [9.428, 6.993, 4.074], [7.427, 2.741, 6.809], [5.541, 3.534, 5.481], [1.04, 8.393, 5.583], [6.933, 7.966, 1.359], [2.49, 7.278, 7.934], [1.083, 1.044, 0.15], [5.331, 1.358, 8.268], [3.522, 1.289, 1.296], [9.851, 1.886, 5.904], [8.652, 10.029, 6.833], [9.628, 8.327, 2.062], [5.388, 2.834, 1.479], [9.362, 1.783, 8.84], [3.823, 5.359, 5.763], [7.589, 5.732, 8.861], [3.56, 0.007, 9.548], [0.951, 5.905, 5.661], [3.793, 2.669, 6.796], [2.516, 3.317, 1.924], [4.417, 4.157, 3.19], [8.332, 0.382, 1.626], [10.208, 1.372, 2.853], [1.786, 0.505, 5.05], [5.7, 0.7, 5.745], [6.113, 10.199, 10.057], [9.137, 9.621, 4.155]], "Si": [[5.759, 4.399, 2.188], [4.886, 9.424, 6.161], [10.191, 7.241, 5.49], [5.316, 4.987, 6.412], [8.59, 4.501, 2.217], [0.694, 4.8, 8.943], [3.961, 2.582, 2.382], [8.596, 1.692, 2.583], [5.476, 7.205, 1.008], [2.61, 7.782, 1.812], [1.267, 7.693, 9.072], [3.528, 3.735, 8.164], [5.294, 8.593, 3.442], [1.306, 1.885, 5.848], [9.056, 8.712, 7.718]]}}, "run_times": ["melt and quench on the learned potential PET-MAD-S 1.6 (with VASP's single points, to correct its pressure), 6 runs (97 to 99 atoms): 4,805 to 7,198 s each on 4 vCPUs (AMD EPYC).", "r²SCAN+rVV10 relaxation in VASP, 6 runs (97 to 99 atoms): 236 to 407 s each on 16 vCPUs (AMD EPYC, Intel Xeon).", "r²SCAN response to a field in VASP, 4 runs (97 to 99 atoms): 511 to 791 s each on 16 vCPUs (AMD EPYC, Intel Xeon).", "r²SCAN+rVV10 force constants in VASP, 4 runs (97 to 99 atoms): 330 to 477 s each on 16 vCPUs (AMD EPYC, Intel Xeon).", "r²SCAN+rVV10 elastic constants in VASP, 6 runs (97 to 99 atoms): 501 to 1,346 s each on 16 vCPUs (AMD EPYC, Intel Xeon).", "HSE06 levels in VASP, 4 runs (97 to 99 atoms): 76 to 128 s each on 16 vCPUs (AMD EPYC).", "r²SCAN optical spectrum in VASP, 4 runs (97 to 99 atoms): 326 to 421 s each on 16 vCPUs (AMD EPYC)."]}